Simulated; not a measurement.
{"formula": "TlLuGeS3", "space_group": "P2_1/m", "property": "band gap", "method": {"name": "HSE06, without phonons or spin–orbit coupling, but for the values that name the coupling", "program": "dft", "known_error": "In our tests on 150 semiconductors to which it gave 1 to 4 eV, HSE06 missed the measured gap by 0.3 eV on average, and was up to about 1 eV too narrow in ionic ones."}, "notes": ["HSE06's band edges were sought on its k-mesh, at points where the ground state's bands lie at or near their edges, and where its own levels pointed to a narrower gap. So a place that symmetry doesn't fix is usually taken from those bands, and is only rough.", "The change that spin–orbit coupling makes to the gap is from HSE06 made self-consistent with it.", "Coordinates of k are in the reciprocal axes of the conventional cell."], "values": {"band_gap_eV": 1.58, "gap_type": "indirect", "valence_top_at": "near k = (0.5, 0.11, −0.5)", "conduction_bottom_at": "near k = (0.29, 0, 0.11)", "least_direct_gap_eV": 1.84, "least_direct_gap_at": "zone-boundary point k = (0.5, 0, −0.5)", "band_gap_with_spin_orbit_eV": 1.56, "least_direct_gap_with_spin_orbit_eV": 1.83}, "structure": {"cell": {"a": 8.069, "b": 3.79, "c": 10.435, "beta": 107.49}, "sites": [["Tl", "2e", 0.2402, 0.25, 0.2758], ["Lu", "2e", 0.6392, 0.25, 0.1538], ["Ge", "2e", 0.1393, 0.25, 0.5594], ["S", "2e", 0.1161, 0.25, 0.7772], ["S", "2e", 0.6053, 0.25, 0.8945], ["S", "2e", 0.6571, 0.25, 0.4153]], "relaxed_in": "r²SCAN+rVV10", "starting_structure": "a calculated one from the Open Quantum Materials Database"}, "ground_state": {"method": "r²SCAN+rVV10", "program": "dft", "energy_above_hull_meV_per_atom": 33, "band_gap_eV": 1.24, "band_gap_with_spin_orbit_eV": 1.22, "magnetic_order": "none"}, "run_times": {"this_property": ["HSE06 single point with band energies, 2 runs (12 atoms): 18 s (18 k-points, bands at 3 k-points) and 36 s (48 k-points, bands at 6 k-points) on 16 vCPUs (Intel Xeon).", "HSE06+SOC single point with band energies (12 atoms, 18 k-points, bands at 3 k-points): 72 s on 32 vCPUs (Intel Xeon).", "Together these used 53 vCPU-minutes."]}}